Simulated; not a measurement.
{"formula": "TaCo2", "space_group": "P6_3/mmc", "property": "Bader charges", "method": {"name": "r²SCAN, with Bader's analysis of the density", "program": "our DFT code", "known_error": "In our tests on over 100 crystals, our DFT code's and VASP's mean charges of an element differed by 0.01 e in the median, and by about 0.3 e at most, in perchlorates, where our DFT code's match a calculation with all the electrons."}, "notes": ["A Bader charge is not an oxidation state: in a salt it's usually smaller, and in an alloy it also counts how the atoms share the space.", "Our own script averages the atoms' charges, and gives any maximum of the density on a bond between two like atoms of a non-metal or metalloid to those atoms.", "Electrons between the atoms, as in an electride, count as an atom's unless the density has a maximum there.", "The values leave out spin–orbit coupling.", "The remaining notes are on the crystal's structure and ground state.", "r²SCAN puts the magnetic metals Cr, Fe and Co too low in energy beside many of their compounds, so one that has been made can seem unstable, most of all where that element is among its competing phases.", "r²SCAN can give a metal moments that are too large, or that the real one lacks, and can choose the wrong order."], "caution": "The crystal's structure or ground state is in some doubt; see the notes after the results.", "structure": {"cell": {"a": 4.784, "c": 7.765}, "sites": [["Ta", "4f", "1/3", "2/3", 0.0585], ["Co", "2a", 0, 0, 0], ["Co", "6h", 0.8298, 0.6596, 0.25]], "relaxed_in": "r²SCAN", "starting_structure": "a calculated one from the Materials Project"}, "values": {"mean_charges_e": {"Ta": 0.92, "Co": -0.46}, "mean_basin_volumes_Å3": {"Ta": 14.5, "Co": 12.0}}, "ground_state": {"method": "r²SCAN", "program": "our DFT code", "energy_above_hull_meV_per_atom": 38, "magnetic_order": "ferromagnetic", "kind_of_order_is_decided_in_this_method": false}, "notes_on_the_results": {"notes": ["The remaining notes are on the crystal's structure and ground state.", "Another structure of this formula, one built by analogy in space group I4/mmm, lies 16 meV per atom below the crystal.", "The magnetic order is undecided, since the lowest states are too close to rank with confidence."]}, "run_times": {"this_property": ["Our DFT code, r²SCAN single point with Bader charges (12 atoms, 847 k-points, spin-polarised): 21 s on 16 vCPUs (AMD EPYC)."]}}